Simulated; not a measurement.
{"formula": "BaIn3Sn", "space_group": "Cmcm", "property": "plasma frequency and Fermi velocity", "method": {"name": "r²SCAN", "program": "The DFT code and BoltzTraP2 26.3.1", "known_error": "In our tests on 28 metals, its plasma frequencies missed the measured ones by 13% in the median and were mostly too high, most of all in the magnets Fe and FeSn, at 1.7 and 2.6 times the measured."}, "notes": ["BoltzTraP2 interpolated the bands from 2108 irreducible k-points. The sums over the Fermi surface are at 300 K, without spin–orbit coupling. The plasma frequency is Drude's, unscreened. All electrons are taken to have one mean free path λ, which isn't calculated. Correlations that make electrons heavier are left out.", "The remaining notes are on the crystal's structure and ground state.", "r²SCAN puts grey tin, the reference for Sn, about 0.1 eV per atom too far below white tin, the metal (against the real difference in Mehl et al., arXiv:2010.07168). So a metal's formation energy can be about 0.1 eV too high for each Sn atom, as our fit to measured intermetallics also finds, with a wide scatter. That changes its energy above the hull only where elemental Sn is a competing phase."], "structure": {"cell": {"a": 7.382, "b": 11.498, "c": 7.342}, "sites": [["Ba", "4c", 0, 0.2418, 0.25], ["In", "4c", 0, 0.6294, 0.25], ["In", "8e", 0.2588, 0, 0], ["Sn", "4c", 0, 0.8774, 0.25]], "relaxed_in": "r²SCAN", "starting_structure": "a calculated one from the Alexandria database"}, "values": {"plasma_frequency_eV": 4.4, "rms_fermi_velocity_1e5_m_per_s": 8.84, "resistivity_times_mean_free_path_1e-16_ohm_m2": 24.9, "lowest_plasma_frequency_eV": 1.97, "highest_plasma_frequency_eV": 5.34, "resistivity_times_mean_free_path_along_best_axis_1e-16_ohm_m2": 17.8, "resistivity_times_mean_free_path_along_worst_axis_1e-16_ohm_m2": 83.1}, "ground_state": {"method": "r²SCAN", "program": "dft", "energy_above_hull_meV_per_atom": 17, "magnetic_order": "none"}, "notes_on_the_results": {"notes": ["The plasma frequency is 5.34 eV along c, 5.06 along a and 1.97 along b, with a root mean square of 4.40. On their own k-mesh, these sums have 0.30 states per eV and atom at the Fermi level.", "The resistivity times λ is 17.8 × 10⁻¹⁶ Ω m² along c, 19.2 along a and 83.1 along b, with a harmonic mean of 24.9."]}, "run_times": {"this_property": ["r²SCAN single point with band energies, 9 runs (10 atoms, 144 k-points): from 12 s (bands at 48 k-points) to 3.1 min (bands at 2,108 k-points) on 16 vCPUs, summing to 6.9 min.", "BoltzTraP2, band interpolation and Boltzmann transport, 5 runs (10 atoms, 5 bands): from 8 s (48 irreducible k-points) to 36 s (2,108 irreducible k-points) on 4 vCPUs (AMD EPYC), summing to 79 s.", "Together these used 1.9 vCPU-hours."]}}